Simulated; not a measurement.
{"formula": "Ta4WRu3", "space_group": "I4/mmm", "property": "Bader charges", "method": {"name": "r²SCAN, with Bader's analysis of the density", "program": "our DFT code", "known_error": "In our tests on over 100 crystals, our DFT code's and VASP's mean charges of an element differed by 0.01 e in the median, and by about 0.3 e at most, in perchlorates, where our DFT code's match a calculation with all the electrons."}, "notes": ["A Bader charge is not an oxidation state: in a salt it's usually smaller, and in an alloy it also counts how the atoms share the space.", "Our own script averages the atoms' charges, and gives any maximum of the density on a bond between two like atoms of a non-metal or metalloid to those atoms.", "Electrons between the atoms, as in an electride, count as an atom's unless the density has a maximum there.", "The values leave out spin–orbit coupling."], "structure": {"cell": {"a": 4.492, "c": 12.652}, "sites": [["Ta", "8g", 0, 0.5, 0.1242], ["W", "2a", 0, 0, 0], ["Ru", "2b", 0, 0, 0.5], ["Ru", "4e", 0, 0, 0.2544]], "relaxed_in": "r²SCAN", "starting_structure": "a calculated one from the Alexandria database"}, "values": {"mean_charges_e": {"Ta": 1.11, "W": -0.82, "Ru": -1.21}, "mean_basin_volumes_Å3": {"Ta": 13.7, "W": 18.4, "Ru": 18.2}}, "ground_state": {"method": "r²SCAN", "program": "our DFT code", "energy_above_hull_meV_per_atom": 29, "magnetic_order": "none"}, "run_times": {"this_property": ["Our DFT code, r²SCAN single point with Bader charges (8 atoms, 800 k-points): 35 s on 4 vCPUs (AMD EPYC)."]}}